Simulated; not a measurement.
{"series": "on several surfaces: first MoCl₅ binds at X–H and loses Cl as HCl; and in this step NH₃ replaces the grafted group's Cl with NH₂, releasing HCl", "what_changes": "the surface", "about": "These values are gathered from the members' own records, and the series may have further members that aren't given here. A pair of members is compared in the methods that have both. The methods disagree on it if two put it in opposite orders, each by more than any stated margin, and it's otherwise too close to tell if one is within that margin. Signs are counted likewise. A percentage is null where the mean size is within the margin. Agreement between methods doesn't show that they're right.", "quantities": [{"quantity": "the barrier from the lowest earlier minimum on the surface to the saddle, in eV", "methods_and_checks": [{"for": ["α-cristobalite SiO₂(101) with 4.9 single silanols per nm²"], "about": "Plane-wave PAW DFT on slabs in the DFT code, with no zero-point terms. A learned potential proposed the structures, r²SCAN+rVV10 converged them, and any other method is a single point on those. This sort of step missed our check against measurements. Against 4 measured apparent activation energies, of silanes with silica's OH and of water with Al–CH₃, with zero-point terms added, r²SCAN+rVV10 was off by 0.27 eV on average (31% of their mean size), and too low in 2. On the same structures the error was 0.26 eV (30%) in HSE06-D3(BJ), 0.28 eV (33%) in rev-vdW-DF2, 0.48 eV (56%) in RPBE. Of 5 differences over 0.3 eV between those cases, r²SCAN+rVV10 had the right sign in 3, and was off by 0.45 eV (55%) on average. One reference was measured in supercritical CO₂, and one is our slope through two measured rates. No barrier of a metal precursor, or on a nitride, was checked. As a rough test of energies, one molecule's ligand exchanges in r²SCAN+rVV10 released this share of a whole cycle's measured heat, which includes the film's condensation: 72% for Al₂O₃. RPBE has no dispersion term, so can put a state that dispersion binds, as it does a large adsorbed molecule, far too high. The methods' agreement is therefore also counted without it. A value “on a cluster” is a hybrid's on the slab, corrected to the named method on a cluster that is cut from it, and so isn't independent of that hybrid's."}, {"for": ["β-Si₃N₄(0001) with 6.0 NH₂ and 6.0 NH per nm²"], "about": "Plane-wave PAW DFT on slabs in the DFT code, with no zero-point terms. A learned potential proposed the structures, r²SCAN+rVV10 converged them, and any other method is a single point on those. This sort of step missed our check against measurements. Against 4 measured apparent activation energies, of silanes with silica's OH and of water with Al–CH₃, with zero-point terms added, r²SCAN+rVV10 was off by 0.27 eV on average (31% of their mean size), and too low in 2. On the same structures the error was 0.26 eV (30%) in HSE06-D3(BJ), 0.28 eV (33%) in rev-vdW-DF2, 0.48 eV (56%) in RPBE. Of 5 differences over 0.3 eV between those cases, r²SCAN+rVV10 had the right sign in 3, and was off by 0.45 eV (55%) on average. One reference was measured in supercritical CO₂, and one is our slope through two measured rates. No barrier of a metal precursor, or on a nitride, was checked. As a rough test of energies, one molecule's ligand exchanges in r²SCAN+rVV10 released this share of a whole cycle's measured heat, which includes the film's condensation: 72% for Al₂O₃. RPBE has no dispersion term, so can put a state that dispersion binds, as it does a large adsorbed molecule, far too high. The methods' agreement is therefore also counted without it."}], "members": [{"member": "α-cristobalite SiO₂(101) with 4.9 single silanols per nm²", "r²SCAN+rVV10": 1.55, "CCSD(T) on a cluster": 1.37, "HSE06-D3(BJ)": 1.38, "rev-vdW-DF2": 1.45, "RPBE": 1.06, "ωB97M-V on a cluster": 1.37}, {"member": "β-Si₃N₄(0001) with 6.0 NH₂ and 6.0 NH per nm²", "note": "Its own record lists a doubt.", "r²SCAN+rVV10": 1.37, "HSE06-D3(BJ)": 1.33, "rev-vdW-DF2": 1.29, "RPBE": 1.09, "ωB97M-V": 1.38}], "agreement": {"margin": 0.03, "all methods but CCSD(T) on a cluster and RPBE and ωB97M-V on a cluster": {"on_each_member's_sign": {"agree": 2, "disagree": 0}, "on_each_pair's_order": {"agree": 1, "disagree": 0}}, "all methods": {"on_each_member's_sign": {"agree": 2, "disagree": 0}, "on_each_pair's_order": {"agree": 0, "disagree": 0, "too_close_to_tell": 1}}, "HSE06-D3(BJ) against r²SCAN+rVV10": {"on_each_member's_sign": {"agree": 2, "disagree": 0}, "on_each_pair's_order": {"agree": 1, "disagree": 0}, "mean_difference": -0.105, "mean_absolute_difference_as_percent_of_the_mean_size": 7.2, "mean_absolute_difference_in_changes_between_members_as_percent_of_their_mean_size": 72.2}, "rev-vdW-DF2 against r²SCAN+rVV10": {"on_each_member's_sign": {"agree": 2, "disagree": 0}, "on_each_pair's_order": {"agree": 1, "disagree": 0}, "mean_difference": -0.09, "mean_absolute_difference_as_percent_of_the_mean_size": 6.2, "mean_absolute_difference_in_changes_between_members_as_percent_of_their_mean_size": 11.1}, "RPBE against r²SCAN+rVV10": {"on_each_member's_sign": {"agree": 2, "disagree": 0}, "on_each_pair's_order": {"agree": 0, "disagree": 0, "too_close_to_tell": 1}, "mean_difference": -0.385, "mean_absolute_difference_as_percent_of_the_mean_size": 26.4, "mean_absolute_difference_in_changes_between_members_as_percent_of_their_mean_size": 116.7}}}, {"quantity": "the largest rise on the whole way from the reactants to the products, any desorption included, in eV", "methods_and_checks": [{"for": ["α-cristobalite SiO₂(101) with 4.9 single silanols per nm²"], "about": "Plane-wave PAW DFT on slabs in the DFT code, with no zero-point terms. A learned potential proposed the structures, r²SCAN+rVV10 converged them, and any other method is a single point on those. This sort of step missed our check against measurements. Against 4 measured apparent activation energies, of silanes with silica's OH and of water with Al–CH₃, with zero-point terms added, r²SCAN+rVV10 was off by 0.27 eV on average (31% of their mean size), and too low in 2. On the same structures the error was 0.26 eV (30%) in HSE06-D3(BJ), 0.28 eV (33%) in rev-vdW-DF2, 0.48 eV (56%) in RPBE. Of 5 differences over 0.3 eV between those cases, r²SCAN+rVV10 had the right sign in 3, and was off by 0.45 eV (55%) on average. One reference was measured in supercritical CO₂, and one is our slope through two measured rates. No barrier of a metal precursor, or on a nitride, was checked. As a rough test of energies, one molecule's ligand exchanges in r²SCAN+rVV10 released this share of a whole cycle's measured heat, which includes the film's condensation: 72% for Al₂O₃. RPBE has no dispersion term, so can put a state that dispersion binds, as it does a large adsorbed molecule, far too high. The methods' agreement is therefore also counted without it. A value “on a cluster” is a hybrid's on the slab, corrected to the named method on a cluster that is cut from it, and so isn't independent of that hybrid's."}, {"for": ["β-Si₃N₄(0001) with 6.0 NH₂ and 6.0 NH per nm²"], "about": "Plane-wave PAW DFT on slabs in the DFT code, with no zero-point terms. A learned potential proposed the structures, r²SCAN+rVV10 converged them, and any other method is a single point on those. This sort of step missed our check against measurements. Against 4 measured apparent activation energies, of silanes with silica's OH and of water with Al–CH₃, with zero-point terms added, r²SCAN+rVV10 was off by 0.27 eV on average (31% of their mean size), and too low in 2. On the same structures the error was 0.26 eV (30%) in HSE06-D3(BJ), 0.28 eV (33%) in rev-vdW-DF2, 0.48 eV (56%) in RPBE. Of 5 differences over 0.3 eV between those cases, r²SCAN+rVV10 had the right sign in 3, and was off by 0.45 eV (55%) on average. One reference was measured in supercritical CO₂, and one is our slope through two measured rates. No barrier of a metal precursor, or on a nitride, was checked. As a rough test of energies, one molecule's ligand exchanges in r²SCAN+rVV10 released this share of a whole cycle's measured heat, which includes the film's condensation: 72% for Al₂O₃. RPBE has no dispersion term, so can put a state that dispersion binds, as it does a large adsorbed molecule, far too high. The methods' agreement is therefore also counted without it."}], "members": [{"member": "α-cristobalite SiO₂(101) with 4.9 single silanols per nm²", "r²SCAN+rVV10": 1.87, "CCSD(T) on a cluster": 1.69, "HSE06-D3(BJ)": 1.74, "rev-vdW-DF2": 1.76, "RPBE": 1.14, "ωB97M-V on a cluster": 1.68}, {"member": "β-Si₃N₄(0001) with 6.0 NH₂ and 6.0 NH per nm²", "note": "Its own record lists a doubt.", "r²SCAN+rVV10": 1.59, "HSE06-D3(BJ)": 1.55, "rev-vdW-DF2": 1.45, "RPBE": 1.09, "ωB97M-V": 1.59}], "agreement": {"margin": 0.03, "all methods but CCSD(T) on a cluster and RPBE and ωB97M-V on a cluster": {"on_each_member's_sign": {"agree": 2, "disagree": 0}, "on_each_pair's_order": {"agree": 1, "disagree": 0}}, "all methods": {"on_each_member's_sign": {"agree": 2, "disagree": 0}, "on_each_pair's_order": {"agree": 1, "disagree": 0}}, "HSE06-D3(BJ) against r²SCAN+rVV10": {"on_each_member's_sign": {"agree": 2, "disagree": 0}, "on_each_pair's_order": {"agree": 1, "disagree": 0}, "mean_difference": -0.085, "mean_absolute_difference_as_percent_of_the_mean_size": 4.9, "mean_absolute_difference_in_changes_between_members_as_percent_of_their_mean_size": 32.1}, "rev-vdW-DF2 against r²SCAN+rVV10": {"on_each_member's_sign": {"agree": 2, "disagree": 0}, "on_each_pair's_order": {"agree": 1, "disagree": 0}, "mean_difference": -0.125, "mean_absolute_difference_as_percent_of_the_mean_size": 7.2, "mean_absolute_difference_in_changes_between_members_as_percent_of_their_mean_size": 10.7}, "RPBE against r²SCAN+rVV10": {"on_each_member's_sign": {"agree": 2, "disagree": 0}, "on_each_pair's_order": {"agree": 1, "disagree": 0}, "mean_difference": -0.615, "mean_absolute_difference_as_percent_of_the_mean_size": 35.5, "mean_absolute_difference_in_changes_between_members_as_percent_of_their_mean_size": 82.1}}}, {"quantity": "the saddle's energy from the gas, in eV", "methods_and_checks": [{"for": ["α-cristobalite SiO₂(101) with 4.9 single silanols per nm²"], "about": "Plane-wave PAW DFT on slabs in the DFT code, with no zero-point terms. A learned potential proposed the structures, r²SCAN+rVV10 converged them, and any other method is a single point on those. This sort of step missed our check against measurements. Against 4 measured apparent activation energies, of silanes with silica's OH and of water with Al–CH₃, with zero-point terms added, r²SCAN+rVV10 was off by 0.27 eV on average (31% of their mean size), and too low in 2. On the same structures the error was 0.26 eV (30%) in HSE06-D3(BJ), 0.28 eV (33%) in rev-vdW-DF2, 0.48 eV (56%) in RPBE. Of 5 differences over 0.3 eV between those cases, r²SCAN+rVV10 had the right sign in 3, and was off by 0.45 eV (55%) on average. One reference was measured in supercritical CO₂, and one is our slope through two measured rates. No barrier of a metal precursor, or on a nitride, was checked. As a rough test of energies, one molecule's ligand exchanges in r²SCAN+rVV10 released this share of a whole cycle's measured heat, which includes the film's condensation: 72% for Al₂O₃. RPBE has no dispersion term, so can put a state that dispersion binds, as it does a large adsorbed molecule, far too high. The methods' agreement is therefore also counted without it. A value “on a cluster” is a hybrid's on the slab, corrected to the named method on a cluster that is cut from it, and so isn't independent of that hybrid's."}, {"for": ["β-Si₃N₄(0001) with 6.0 NH₂ and 6.0 NH per nm²"], "about": "Plane-wave PAW DFT on slabs in the DFT code, with no zero-point terms. A learned potential proposed the structures, r²SCAN+rVV10 converged them, and any other method is a single point on those. This sort of step missed our check against measurements. Against 4 measured apparent activation energies, of silanes with silica's OH and of water with Al–CH₃, with zero-point terms added, r²SCAN+rVV10 was off by 0.27 eV on average (31% of their mean size), and too low in 2. On the same structures the error was 0.26 eV (30%) in HSE06-D3(BJ), 0.28 eV (33%) in rev-vdW-DF2, 0.48 eV (56%) in RPBE. Of 5 differences over 0.3 eV between those cases, r²SCAN+rVV10 had the right sign in 3, and was off by 0.45 eV (55%) on average. One reference was measured in supercritical CO₂, and one is our slope through two measured rates. No barrier of a metal precursor, or on a nitride, was checked. As a rough test of energies, one molecule's ligand exchanges in r²SCAN+rVV10 released this share of a whole cycle's measured heat, which includes the film's condensation: 72% for Al₂O₃. RPBE has no dispersion term, so can put a state that dispersion binds, as it does a large adsorbed molecule, far too high. The methods' agreement is therefore also counted without it."}], "members": [{"member": "α-cristobalite SiO₂(101) with 4.9 single silanols per nm²", "r²SCAN+rVV10": 0.03, "CCSD(T) on a cluster": -0.1, "HSE06-D3(BJ)": -0.03, "rev-vdW-DF2": 0.07, "RPBE": 0.32, "ωB97M-V on a cluster": -0.06}, {"member": "β-Si₃N₄(0001) with 6.0 NH₂ and 6.0 NH per nm²", "note": "Its own record lists a doubt.", "r²SCAN+rVV10": 0.46, "HSE06-D3(BJ)": 0.49, "rev-vdW-DF2": 0.48, "RPBE": 0.74, "ωB97M-V": 0.47}], "agreement": {"margin": 0.03, "all methods but CCSD(T) on a cluster and RPBE and ωB97M-V on a cluster": {"on_each_member's_sign": {"agree": 1, "disagree": 0, "too_close_to_tell": 1}, "on_each_pair's_order": {"agree": 1, "disagree": 0}}, "all methods": {"on_each_member's_sign": {"agree": 1, "disagree": 1}, "on_each_pair's_order": {"agree": 1, "disagree": 0}}, "HSE06-D3(BJ) against r²SCAN+rVV10": {"on_each_member's_sign": {"agree": 1, "disagree": 0, "too_close_to_tell": 1}, "on_each_pair's_order": {"agree": 1, "disagree": 0}, "mean_difference": -0.015, "mean_absolute_difference_as_percent_of_the_mean_size": 18.4, "mean_absolute_difference_in_changes_between_members_as_percent_of_their_mean_size": 20.9}, "rev-vdW-DF2 against r²SCAN+rVV10": {"on_each_member's_sign": {"agree": 1, "disagree": 0, "too_close_to_tell": 1}, "on_each_pair's_order": {"agree": 1, "disagree": 0}, "mean_difference": 0.03, "mean_absolute_difference_as_percent_of_the_mean_size": 12.2, "mean_absolute_difference_in_changes_between_members_as_percent_of_their_mean_size": 4.7}, "RPBE against r²SCAN+rVV10": {"on_each_member's_sign": {"agree": 1, "disagree": 0, "too_close_to_tell": 1}, "on_each_pair's_order": {"agree": 1, "disagree": 0}, "mean_difference": 0.285, "mean_absolute_difference_as_percent_of_the_mean_size": 116.3, "mean_absolute_difference_in_changes_between_members_as_percent_of_their_mean_size": 2.3}}}, {"quantity": "the adsorption energy, in eV", "methods_and_checks": [{"for": ["α-cristobalite SiO₂(101) with 4.9 single silanols per nm²"], "about": "Plane-wave PAW DFT on slabs in the DFT code, with no zero-point terms. A learned potential proposed the structures, r²SCAN+rVV10 converged them, and any other method is a single point on those. This sort of step missed our check against measurements. Against 4 measured apparent activation energies, of silanes with silica's OH and of water with Al–CH₃, with zero-point terms added, r²SCAN+rVV10 was off by 0.27 eV on average (31% of their mean size), and too low in 2. On the same structures the error was 0.26 eV (30%) in HSE06-D3(BJ), 0.28 eV (33%) in rev-vdW-DF2, 0.48 eV (56%) in RPBE. Of 5 differences over 0.3 eV between those cases, r²SCAN+rVV10 had the right sign in 3, and was off by 0.45 eV (55%) on average. One reference was measured in supercritical CO₂, and one is our slope through two measured rates. No barrier of a metal precursor, or on a nitride, was checked. As a rough test of energies, one molecule's ligand exchanges in r²SCAN+rVV10 released this share of a whole cycle's measured heat, which includes the film's condensation: 72% for Al₂O₃. RPBE has no dispersion term, so can put a state that dispersion binds, as it does a large adsorbed molecule, far too high. The methods' agreement is therefore also counted without it. A value “on a cluster” is a hybrid's on the slab, corrected to the named method on a cluster that is cut from it, and so isn't independent of that hybrid's."}, {"for": ["β-Si₃N₄(0001) with 6.0 NH₂ and 6.0 NH per nm²"], "about": "Plane-wave PAW DFT on slabs in the DFT code, with no zero-point terms. A learned potential proposed the structures, r²SCAN+rVV10 converged them, and any other method is a single point on those. This sort of step missed our check against measurements. Against 4 measured apparent activation energies, of silanes with silica's OH and of water with Al–CH₃, with zero-point terms added, r²SCAN+rVV10 was off by 0.27 eV on average (31% of their mean size), and too low in 2. On the same structures the error was 0.26 eV (30%) in HSE06-D3(BJ), 0.28 eV (33%) in rev-vdW-DF2, 0.48 eV (56%) in RPBE. Of 5 differences over 0.3 eV between those cases, r²SCAN+rVV10 had the right sign in 3, and was off by 0.45 eV (55%) on average. One reference was measured in supercritical CO₂, and one is our slope through two measured rates. No barrier of a metal precursor, or on a nitride, was checked. As a rough test of energies, one molecule's ligand exchanges in r²SCAN+rVV10 released this share of a whole cycle's measured heat, which includes the film's condensation: 72% for Al₂O₃. RPBE has no dispersion term, so can put a state that dispersion binds, as it does a large adsorbed molecule, far too high. The methods' agreement is therefore also counted without it."}], "members": [{"member": "α-cristobalite SiO₂(101) with 4.9 single silanols per nm²", "r²SCAN+rVV10": -1.52, "CCSD(T) on a cluster": -1.46, "HSE06-D3(BJ)": -1.42, "rev-vdW-DF2": -1.38, "RPBE": -0.74, "ωB97M-V on a cluster": -1.43}, {"member": "β-Si₃N₄(0001) with 6.0 NH₂ and 6.0 NH per nm²", "note": "Its own record lists a doubt.", "r²SCAN+rVV10": -0.91, "HSE06-D3(BJ)": -0.83, "rev-vdW-DF2": -0.8, "RPBE": -0.36, "ωB97M-V": -0.91}], "agreement": {"margin": 0.03, "all methods but CCSD(T) on a cluster and RPBE and ωB97M-V on a cluster": {"on_each_member's_sign": {"agree": 2, "disagree": 0}, "on_each_pair's_order": {"agree": 1, "disagree": 0}}, "all methods": {"on_each_member's_sign": {"agree": 2, "disagree": 0}, "on_each_pair's_order": {"agree": 1, "disagree": 0}}, "HSE06-D3(BJ) against r²SCAN+rVV10": {"on_each_member's_sign": {"agree": 2, "disagree": 0}, "on_each_pair's_order": {"agree": 1, "disagree": 0}, "mean_difference": 0.09, "mean_absolute_difference_as_percent_of_the_mean_size": 7.4, "mean_absolute_difference_in_changes_between_members_as_percent_of_their_mean_size": 3.3}, "rev-vdW-DF2 against r²SCAN+rVV10": {"on_each_member's_sign": {"agree": 2, "disagree": 0}, "on_each_pair's_order": {"agree": 1, "disagree": 0}, "mean_difference": 0.125, "mean_absolute_difference_as_percent_of_the_mean_size": 10.3, "mean_absolute_difference_in_changes_between_members_as_percent_of_their_mean_size": 4.9}, "RPBE against r²SCAN+rVV10": {"on_each_member's_sign": {"agree": 2, "disagree": 0}, "on_each_pair's_order": {"agree": 1, "disagree": 0}, "mean_difference": 0.665, "mean_absolute_difference_as_percent_of_the_mean_size": 54.7, "mean_absolute_difference_in_changes_between_members_as_percent_of_their_mean_size": 37.7}}}, {"quantity": "the reaction energy, in eV", "methods_and_checks": [{"for": ["α-cristobalite SiO₂(101) with 4.9 single silanols per nm²"], "about": "Plane-wave PAW DFT on slabs in the DFT code, with no zero-point terms. A learned potential proposed the structures, r²SCAN+rVV10 converged them, and any other method is a single point on those. This sort of step missed our check against measurements. Against 4 measured apparent activation energies, of silanes with silica's OH and of water with Al–CH₃, with zero-point terms added, r²SCAN+rVV10 was off by 0.27 eV on average (31% of their mean size), and too low in 2. On the same structures the error was 0.26 eV (30%) in HSE06-D3(BJ), 0.28 eV (33%) in rev-vdW-DF2, 0.48 eV (56%) in RPBE. Of 5 differences over 0.3 eV between those cases, r²SCAN+rVV10 had the right sign in 3, and was off by 0.45 eV (55%) on average. One reference was measured in supercritical CO₂, and one is our slope through two measured rates. No barrier of a metal precursor, or on a nitride, was checked. As a rough test of energies, one molecule's ligand exchanges in r²SCAN+rVV10 released this share of a whole cycle's measured heat, which includes the film's condensation: 72% for Al₂O₃. RPBE has no dispersion term, so can put a state that dispersion binds, as it does a large adsorbed molecule, far too high. The methods' agreement is therefore also counted without it. A value “on a cluster” is a hybrid's on the slab, corrected to the named method on a cluster that is cut from it, and so isn't independent of that hybrid's."}, {"for": ["β-Si₃N₄(0001) with 6.0 NH₂ and 6.0 NH per nm²"], "about": "Plane-wave PAW DFT on slabs in the DFT code, with no zero-point terms. A learned potential proposed the structures, r²SCAN+rVV10 converged them, and any other method is a single point on those. This sort of step missed our check against measurements. Against 4 measured apparent activation energies, of silanes with silica's OH and of water with Al–CH₃, with zero-point terms added, r²SCAN+rVV10 was off by 0.27 eV on average (31% of their mean size), and too low in 2. On the same structures the error was 0.26 eV (30%) in HSE06-D3(BJ), 0.28 eV (33%) in rev-vdW-DF2, 0.48 eV (56%) in RPBE. Of 5 differences over 0.3 eV between those cases, r²SCAN+rVV10 had the right sign in 3, and was off by 0.45 eV (55%) on average. One reference was measured in supercritical CO₂, and one is our slope through two measured rates. No barrier of a metal precursor, or on a nitride, was checked. As a rough test of energies, one molecule's ligand exchanges in r²SCAN+rVV10 released this share of a whole cycle's measured heat, which includes the film's condensation: 72% for Al₂O₃. RPBE has no dispersion term, so can put a state that dispersion binds, as it does a large adsorbed molecule, far too high. The methods' agreement is therefore also counted without it."}], "members": [{"member": "α-cristobalite SiO₂(101) with 4.9 single silanols per nm²", "r²SCAN+rVV10": 0.07, "HSE06-D3(BJ)": 0.03, "rev-vdW-DF2": 0.07, "RPBE": 0.08}, {"member": "β-Si₃N₄(0001) with 6.0 NH₂ and 6.0 NH per nm²", "note": "Its own record lists a doubt.", "r²SCAN+rVV10": 0.69, "HSE06-D3(BJ)": 0.71, "rev-vdW-DF2": 0.65, "RPBE": 0.63, "ωB97M-V": 0.68}], "agreement": {"margin": 0.03, "all methods but RPBE": {"on_each_member's_sign": {"agree": 1, "disagree": 0, "too_close_to_tell": 1}, "on_each_pair's_order": {"agree": 1, "disagree": 0}}, "all methods": {"on_each_member's_sign": {"agree": 1, "disagree": 0, "too_close_to_tell": 1}, "on_each_pair's_order": {"agree": 1, "disagree": 0}}, "HSE06-D3(BJ) against r²SCAN+rVV10": {"on_each_member's_sign": {"agree": 1, "disagree": 0, "too_close_to_tell": 1}, "on_each_pair's_order": {"agree": 1, "disagree": 0}, "mean_difference": -0.01, "mean_absolute_difference_as_percent_of_the_mean_size": 7.9, "mean_absolute_difference_in_changes_between_members_as_percent_of_their_mean_size": 9.7}, "rev-vdW-DF2 against r²SCAN+rVV10": {"on_each_member's_sign": {"agree": 2, "disagree": 0}, "on_each_pair's_order": {"agree": 1, "disagree": 0}, "mean_difference": -0.02, "mean_absolute_difference_as_percent_of_the_mean_size": 5.3, "mean_absolute_difference_in_changes_between_members_as_percent_of_their_mean_size": 6.5}, "RPBE against r²SCAN+rVV10": {"on_each_member's_sign": {"agree": 2, "disagree": 0}, "on_each_pair's_order": {"agree": 1, "disagree": 0}, "mean_difference": -0.025, "mean_absolute_difference_as_percent_of_the_mean_size": 9.2, "mean_absolute_difference_in_changes_between_members_as_percent_of_their_mean_size": 11.3}}}]}